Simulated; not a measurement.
{"formula": "Y6P2SeS3", "space_group": "C2/m", "property": "plasma frequency and Fermi velocity", "method": {"name": "r²SCAN", "program": "The DFT code and BoltzTraP2 26.3.1", "known_error": "In our tests on 28 metals, its plasma frequencies missed the measured ones by 13% in the median and were mostly too high, most of all in the magnets Fe and FeSn, at 1.7 and 2.6 times the measured."}, "notes": ["BoltzTraP2 interpolated the bands from 14418 irreducible k-points. The sums over the Fermi surface are at 300 K, without spin–orbit coupling. The plasma frequency is Drude's, unscreened. All electrons are taken to have one mean free path λ, which isn't calculated. Correlations that make electrons heavier are left out."], "structure": {"cell": {"a": 17.312, "b": 3.969, "c": 7.964, "beta": 102.99}, "sites": [["Y", "4i", 0.1696, 0, 0.5786], ["Y", "4i", 0.1716, 0, 0.0957], ["Y", "4i", 0.4961, 0, 0.7353], ["P", "4i", 0.3337, 0, 0.6671], ["Se", "2a", 0, 0, 0], ["S", "2c", 0, 0, 0.5], ["S", "4i", 0.3362, 0, 0.1654]], "relaxed_in": "r²SCAN", "starting_structure": "a calculated one from the Alexandria database"}, "values": {"plasma_frequency_eV": 4.07, "rms_fermi_velocity_1e5_m_per_s": 6.63, "resistivity_times_mean_free_path_1e-16_ohm_m2": 20.7, "lowest_plasma_frequency_eV": 3.49, "highest_plasma_frequency_eV": 4.71, "resistivity_times_mean_free_path_along_best_axis_1e-16_ohm_m2": 16.2, "resistivity_times_mean_free_path_along_worst_axis_1e-16_ohm_m2": 26.3}, "ground_state": {"method": "r²SCAN", "program": "dft", "energy_above_hull_meV_per_atom": 11, "magnetic_order": "none"}, "notes_on_the_results": {"notes": ["The plasma frequency is 4.71 eV along b, 3.91 at 26° from [10−1] and 3.49 at 16° from [101], with a root mean square of 4.07. On their own k-mesh, these sums have 0.32 states per eV and atom at the Fermi level.", "The resistivity times λ is 16.2 × 10⁻¹⁶ Ω m² along b, 22.1 at 20° from [10−1] and 26.3 at 21° from [101], with a harmonic mean of 20.7."]}, "run_times": {"this_property": ["r²SCAN single point with band energies, 20 runs (12 atoms, 200 k-points): from 10 s (bands at 82 k-points) to 64 s (bands at 1,802 k-points) on 16 vCPUs (AMD EPYC), summing to 12 min.", "BoltzTraP2, band interpolation and Boltzmann transport, 4 runs (12 atoms, 5 bands): from 5 s (82 irreducible k-points) to 22 s (1,886 irreducible k-points) on 4 vCPUs (AMD EPYC), summing to 40 s.", "BoltzTraP2, band interpolation and Boltzmann transport, 2 runs (12 atoms, 5 bands): 46 s (4,730 irreducible k-points) and 8.8 min (14,418 irreducible k-points) on 32 vCPUs.", "Together these used 8.4 vCPU-hours."]}}